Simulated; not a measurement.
{"step": "Co(acac)2* → Co(CH3C(O)CHC(CH2)O)(acac)* + H*", "covered_by": "acac*, 4 in the cell, or 2.7 a nm²", "abbreviations": {"acac": "acetylacetonate, C5H7O2"}, "face": "CoSi₂(111)", "about": "Part of a network of reactions for the thermal atomic layer deposition of CoSi2 on itself. The slab was cut from the crystal at rev-vdW-DF2's lattice (a = 5.349 Å), and is 10.7 Å thick, with its lowest 50% of atoms held and Si outermost. In rev-vdW-DF2 it had the lowest surface energy of 18 endings of 9 low-index faces that aren't polar, each in its smallest cell, at chemical potentials midway between those of the film's equilibria with its two neighbouring solids. In rev-vdW-DF2's tests of this slab with Cl, CO and an adatom, a finer k-mesh than the energies' moved an energy of adsorption by up to 0.02 eV (1.6%), a wider cell (where the site was the same) by 0.01 eV (1.2%), and more held layers by 0.09 eV (7.5%), where the percentages are of those energies' mean size.", "method": "Plane-wave PAW DFT in our DFT code. rev-vdW-DF2 made the structures and vibrations, from starts that learned potentials proposed, and r²SCAN+rVV10, optB88-vdW and RPBE are single points on those structures. optB88-vdW is close kin to rev-vdW-DF2, so their agreement shows little. RPBE has no dispersion, so it binds large fragments too weakly, to the slab and to each other. A star marks what is adsorbed. Energies are electronic, with no zero-point energy unless they say so. PET-MAD ran with D3 dispersion. The slab is Co48Si96, with its lowest 72 atoms held, in a cell of 1.49 nm² by 30 Å, with a dipole correction. Its k-mesh is 2×2 shifted for structures and 3×3 shifted for energies, which are extrapolated from a Gaussian smearing of 0.2 eV. Each energy had a search for lower electronic states. rev-vdW-DF2's also tested for a magnet, and the other methods have spin only where it found one. In a bond or a structure the slab's atoms are marked (s) and the layer's (l), and z is from the slab's highest atom under the layer alone. Atoms count as bonded within 1.22 times the sum of their covalent radii plus 0.1 Å, and hollows of different stacking aren't told apart. Wavenumbers are with the slab held still, so by the reduced mass the stretch of a bond to one of its atoms is too low, by up to about half where that atom is much the lighter. The layer is held still too, so the stretch of a heavy atom's bond to one of its light atoms can be several times too low. The layer's copies are spectators, and whatever the equation names is added to them. Every structure has that same count, which stay whole on the slab but are arranged anew, and its energy is taken against the layer alone, as its own search arranged it, which needn't be the lowest way. What is added can squeeze the spectators into the rest of a small cell, which can cost more than on a wide face at this coverage. Only a metal atom that is added, bare or in a complex, may bond to spectators, and not if one of its ligands is their like. Any other bond to one counts as another species, and so as another step. Whether such a layer would form, or last at a process's temperature, isn't tested here. Each reactant and product is at its lowest found, in a cell of its own with the whole layer. But Co(acac)2* was sought by landing the free molecule, so a lower form may lie behind a barrier. A path may pass through such a form, and the values still count from the given one.", "the_layer_alone_in_rev-vdW-DF2": {"copies_by_their_bonds": {"O to 1 Si (×2)": 4}}, "search": "The learned potential PET-MAD began 18 scans and 40 guesses with the bonds half made, tried tops in 64 further arrangements of the spectators, and refined the lowest. Another search began from a low pose of Co(acac)2* that DFT had relaxed. DFT tried only the lowest few paths, and a lower one may exist. Moves between sites, of the spectators too, are taken to be faster than the step.", "known_errors": ["Against 15 barriers of small molecules on Ru, Rh, Ir and NiAl, derived from measurements (three are those of functionals that match molecular beams, one of them RPBE), the mean absolute error was 0.41 eV (46% of the mean size) in rev-vdW-DF2, 0.50 (55%) in r²SCAN+rVV10, 0.35 (39%) in optB88-vdW and 0.16 (18%) in RPBE. On average rev-vdW-DF2 put the 7 from the gas 0.56 eV (77%) too low, the 5 splittings on the surface 0.29 eV (31%) too low and the 3 recombinations 0.28 eV (22%) too high. In rev-vdW-DF2, 29 differences between them of over 0.2 eV (0.87 on average) were 58% off, and 86% had the right sign. So rev-vdW-DF2 missed our pass mark (0.2 eV and 25%, with differences under 50% off and 85% right in sign). RPBE met it. Trends between faces are barely tested. No measured case had a halogen, a precursor or a large ligand, or was on Mo or a silicide.", "In all 26 whole reactions that were checked against tabulated enthalpies (of metal halides, carbonyls and RuO₄), all four methods put the way from the gaseous precursor to the film too far uphill, by a mean 1.6 to 1.9 eV a molecule (47% to 57% of the mean size). Their spread doesn't show this error, and how it's shared among the steps is unknown.", "That check is of clean faces. Among spectators only two values were checked, water's binding among O on Ru and CO's barrier to burning among O on Rh (with 0.44 of a layer, against the measured 0.5), and the mean absolute error was 0.18 eV (20% of the mean size) in rev-vdW-DF2, 0.33 (37%) in r²SCAN+rVV10, 0.18 (21%) in optB88-vdW and 0.27 (30%) in RPBE. These are too few for a pass.", "A lower arrangement may exist. A fragment that is no step's reactant has seldom had such a start.", "Of 161 random states and tops on covered faces, a search twice as long from another seed found one lower by over 0.1 eV for 29 (18%), by 1.12 eV at most, and only a higher one for 25. It found one for 1 of the 2 that had none.", "In 14 random cases with no spin in the narrower cells, VASP's r²SCAN+rVV10 gave the saddles' heights over their two ends within 0.008 eV of this program's on average (1.0% of their mean size), and 0.04 eV at worst."], "outcome": "The top is a saddle that was converged on DFT's forces, with a negative curvature along its mode. DFT relaxations from its two sides gave the structures before and after it. Those could stop at 0.05 eV/Å, so either may be a shelf and no true minimum.", "top_above_the_reactants_eV": {"covered": {"rev-vdW-DF2": 1.94, "r²SCAN+rVV10": 1.9, "optB88-vdW": 1.93, "RPBE": 2.63, "range": "0.73 eV, 35% of their mean size (0.04 eV without RPBE)"}, "clean": {"rev-vdW-DF2": 0.48, "r²SCAN+rVV10": 0.68, "optB88-vdW": 0.41, "RPBE": 0.36}}, "top_above_the_free_molecule_eV": {"covered": {"rev-vdW-DF2": 1.02, "r²SCAN+rVV10": 1.22, "optB88-vdW": 0.69, "RPBE": 2.87, "range": "2.18 eV, 150% of their mean size (0.53 eV without RPBE)", "signs": "agree"}, "clean": {"rev-vdW-DF2": -1.5, "r²SCAN+rVV10": -1.49, "optB88-vdW": -1.58, "RPBE": 1.04}}, "rise_of_the_top_from_the_clean_face_eV": {"rev-vdW-DF2": 2.52, "r²SCAN+rVV10": 2.71, "optB88-vdW": 2.27, "RPBE": 1.83, "range": "0.88 eV, 38% of their mean size (0.44 eV without RPBE)", "signs": "agree"}, "rates": {"about": "By transition-state theory, at kT/h over the highest in free energy of the top and the two sides, with no tunnelling, diffusion or count of equivalent paths. Where two fragments meet, a constant is per site, and is to be multiplied by both coverages. The adsorbate's atoms vibrate harmonically on a rigid slab, with imaginary modes and those under 50 cm⁻¹ raised to that, which understates the entropy of what is loosely bound. They leave out the layer's own vibrations and the entropy of its arrangements. The products apart have no energy here, so no rise to them is counted.", "°C": [200, 300, 400], "forward": {"rev-vdW-DF2_zero_point_change_to_the_top_eV": -0.2, "rev-vdW-DF2_prefactor_over_the_top_at_300_°C_per_s": "1.9e+12", "log10_rate_constant_per_s": {"rev-vdW-DF2": [-6.3, -3.0, -0.7], "r²SCAN+rVV10": [-5.9, -2.6, -0.4], "optB88-vdW": [-6.2, -2.9, -0.6], "RPBE": [-13.7, -9.1, -5.9], "range": [7.8, 6.5, 5.5], "range_without_RPBE": [0.4, 0.4, 0.3]}}, "from_the_gas": {"about": "Of an ideal gas that is trapped at every collision, and then either leaves or takes this step, on 15 sites a nm². It assumes a free way to where the path begins, which may be a ready hole in the layer, so the real chance may be orders of magnitude lower.", "collisions_per_site_and_s_at_10_Pa": [5000.0, 4600.0, 4200.0], "log10_chance_per_collision_if_the_way_in_is_free": {"rev-vdW-DF2": [-16.0, -14.2, -12.9], "r²SCAN+rVV10": [-18.1, -16.0, -14.4], "optB88-vdW": [-12.4, -11.3, -10.5], "RPBE": [-35.7, -30.5, -26.8], "range": [23.3, 19.2, 16.3], "range_without_RPBE": [5.7, 4.7, 3.9]}}}, "in_rev-vdW-DF2": {"apart": {"Co(acac)2*": "it lies clear of the slab"}, "along_the_path": {"before": {"eV_against_the_top_on_the_structures_mesh": -1.37, "parting_C25–H28_Å": 1.1, "bonded": "it lies clear of the slab"}, "top": {"eV_against_the_top_on_the_structures_mesh": 0.0, "parting_C25–H28_Å": 1.69, "bonded": "H to 1 Co"}, "after": {"eV_against_the_top_on_the_structures_mesh": -0.44, "parting_C25–H28_Å": 2.98, "bonded": "H to 1 Co"}}, "at_the_top": {"bonds_to_the_slab_Å": {"H28–Co(s)": [1.75]}, "own_bonds_Å": {"C2–C6": 1.51, "Co1–O7": 1.85, "C6–O7": 1.29, "C6–C8": 1.4, "C8–C10": 1.4, "C10–C11": 1.51, "Co1–O15": 1.85, "C10–O15": 1.29, "C16–C20": 1.51, "Co1–O21": 1.83, "C20–O21": 1.3, "C20–C22": 1.38, "C22–C24": 1.43, "C24–C25": 1.42, "Co1–O29": 1.82, "C24–O29": 1.32}, "bader_charge_e": -0.54, "bader_charges_e": {"Co1": 1.13, "C2": 0.01, "C6": 0.73, "O7": -1.09, "C8": -0.06, "C10": 0.72, "C11": 0.02, "O15": -1.09, "C16": 0.02, "C20": 0.67, "O21": -1.08, "C22": -0.07, "C24": 0.63, "C25": -0.12, "O29": -1.07}, "work_function_eV": {"the_layer_alone": 2.97, "with_it": 3.42}, "moment_of_the_cell_μB": 1.09, "wavenumbers_cm-1": "1009i 35 41 52 60 62 73 85 101 120 133 137 142 160 168 175 196 223 242 266 273 295 302 353 380 410 445 460 494 525 543 558 608 648 669 673 683 715 755 766 810 895 929 937 948 964 973 1000 1004 1008 1010 1012 1015 1071 1156 1171 1273 1279 1324 1343 1346 1348 1378 1394 1415 1416 1420 1421 1425 1439 1454 1502 1506 1510 2939 2942 2947 2993 2994 3000 3027 3035 3044 3060 3079 3102 3151", "to_the_nearest_spectators_Å": ["O29–H(l) 2.06", "C25–H(l) 2.61", "H18–H(l) 2.62"], "structure_Å": "Co1 0.00 0.00 5.74; C2 2.16 -3.50 6.37; H3 1.90 -4.49 6.79; H4 3.02 -3.11 6.94; H5 2.48 -3.61 5.33; C6 1.01 -2.53 6.47; O7 1.14 -1.46 5.76; C8 -0.09 -2.80 7.29; H9 -0.11 -3.75 7.83; C10 -1.15 -1.91 7.46; C11 -2.33 -2.27 8.33; H12 -3.25 -2.24 7.73; H13 -2.44 -1.51 9.12; H14 -2.22 -3.26 8.79; O15 -1.22 -0.74 6.91; C16 -1.62 3.79 5.81; H17 -1.47 3.87 6.90; H18 -2.69 3.58 5.65; H19 -1.37 4.74 5.34; C20 -0.79 2.65 5.28; O21 -0.97 1.54 5.94; C22 0.06 2.81 4.20; H23 0.09 3.77 3.68; C24 0.94 1.77 3.73; C25 1.78 1.97 2.61; H26 2.70 1.38 2.57; H27 1.82 2.98 2.20; H28 1.49 1.28 1.09; O29 1.02 0.62 4.36; Co(s) 1.96 0.83 -0.53; H(l) 2.89 -0.25 4.27; H(l) 3.18 3.49 4.20; H(l) -4.17 3.53 3.50"}}, "notes": ["Each method takes the free molecule at its own lowest spin, with 1 unpaired electron in rev-vdW-DF2, but 3 in r²SCAN+rVV10. On the surface they all began from rev-vdW-DF2's spin, so one that favours another may bind it too weakly, by up to several tenths of an eV.", "Co(acac)2* is bound differently on the clean face (Co to 1 Si; C to 1 Si (×2); O to 1 Co and 1 Si), so the two faces' values are of unlike states.", "The two faces' tops are bound in unlike ways, so their difference includes a change of path.", "In RPBE the reactant lies above the free molecule at this structure, so barriers and rates from that state mean little there."], "doubts": ["Some of these results are doubtful; see the notes after them."], "notes_on_the_results": {"doubts": ["In rev-vdW-DF2 1 of 5 starts of Co(acac)2* didn't stay as they were. The lowest of those became Co(acac)* + acac*, 2.43 eV above the given state, which may be short-lived.", "The top, with the layer, moves an atom of the slab by about 0.92 Å, so it doesn't simply lie on the face as that was cut."]}, "run_times": ["a search for a fragment's layers with the learned potential PET-MAD (270 atoms): 12,859 s on 16 vCPUs (AMD EPYC).", "anneals by molecular dynamics, and relaxations with a learned potential, and not DFT (200 atoms): 107 s on one shared H100.", "relaxations with a learned potential, and not DFT (200 atoms): 4 s on one shared H100.", "rev-vdW-DF2 relaxation of a slab in our DFT code, 5 runs (200 atoms): 401 to 1,869 s each on 16 vCPUs (AMD EPYC, Intel Xeon).", "a run of our DFT code that needed more memory (200 atoms): 424 s on 16 vCPUs (AMD EPYC).", "rev-vdW-DF2 single point on a slab in our DFT code, with a search for lower electronic states, 2 runs (200 to 229 atoms): 483 to 653 s each on 32 vCPUs (AMD EPYC, Intel Xeon).", "a search for a fragment's poses with the learned potential PET-MAD (173 atoms): 4,195 s on 16 vCPUs (AMD EPYC).", "a search for a step's saddles with the learned potential PET-MAD, 3 runs (173 to 229 atoms): 2,762 to 8,194 s each on 16 vCPUs (AMD EPYC, Intel Xeon).", "a search for a fragment's poses among spectators with the learned potential PET-MAD (229 atoms): 6,867 s on 16 vCPUs (Intel Xeon).", "rev-vdW-DF2 search for a saddle and its ends in our DFT code, with the learned potential PET-MAD choosing the steps, 2 runs (229 atoms): 3,904 to 14,740 s each on 32 vCPUs (Intel Xeon).", "rev-vdW-DF2 single point on a slab in our DFT code, with a search for lower electronic states, 2 runs (200 atoms): 174 to 1,721 s each on 16 vCPUs (Intel Xeon).", "r²SCAN+rVV10 single point on a slab in our DFT code, with a search for lower electronic states (200 atoms): 575 s on 16 vCPUs (AMD EPYC).", "optB88-vdW single point on a slab in our DFT code, with a search for lower electronic states (200 atoms): 298 s on 16 vCPUs (Intel Xeon).", "RPBE single point on a slab in our DFT code, with a search for lower electronic states (200 atoms): 65 s on 16 vCPUs (AMD EPYC).", "r²SCAN+rVV10 single point on a slab in our DFT code, with a search for lower electronic states (229 atoms): 1,278 s on 32 vCPUs (Intel Xeon).", "optB88-vdW single point on a slab in our DFT code, with a search for lower electronic states (229 atoms): 762 s on 32 vCPUs (Intel Xeon).", "RPBE single point on a slab in our DFT code, with a search for lower electronic states (229 atoms): 622 s on 32 vCPUs (Intel Xeon).", "rev-vdW-DF2 force constants of an adsorbate by finite differences in our DFT code, 5 runs (229 atoms): 952 to 4,075 s each on 32 vCPUs (AMD EPYC, Intel Xeon)."]}